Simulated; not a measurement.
{"formula": "EuF3", "space_group": "Pnma", "property": "relaxed structure and ground state", "method": {"name": "r²SCAN", "program": "ABINIT 10.8.3", "in_general": "The crystal is relaxed with density functional theory in ABINIT, a plane-wave PAW code, using r²SCAN, a meta-GGA functional, with spin. DFT starts from a learned potential's guess (PET-MAD or PET-OMat) where that lies near the starting structure, and from the starting structure too where the guess goes far. A few collinear magnetic orders are tried wherever a moment survives, and the relaxation keeps the starting symmetry unless such an order lowers it. All this is at 0 K, for perfectly ordered crystals, without zero-point energy, spin–orbit coupling, a Hubbard U or long-range dispersion forces. ABINIT's PAW files are the JTH set, which was made with PBE.", "caveats": ["r²SCAN puts Eu's filled 4f levels too high, which narrows the gap of a compound of divalent Eu or closes it, and its volume can be 5% too small. It also binds trivalent Eu too weakly, by about 0.6 eV for each Eu atom beyond its usual error, in our test against measurement."]}, "notes": ["r²SCAN puts Eu's filled 4f levels too high, which narrows the gap of a compound of divalent Eu or closes it, and its volume can be 5% too small. It also binds trivalent Eu too weakly, by about 0.6 eV for each Eu atom beyond its usual error, in our test against measurement."], "caution": "Some of these results are doubtful; see the notes after them.", "values": {"volume_Å3_per_atom": 12.97, "density_g_per_cm3": 6.69, "band_gap_eV": 1.26, "least_direct_gap_eV": 1.31, "magnetic_order": "ferromagnetic", "net_spin_moment_μB_per_formula_unit": 6.0, "largest_atomic_spin_moment_μB": 5.82}, "structure": {"cell": {"a": 6.665, "b": 7.053, "c": 4.415}, "sites": [["Eu", "4c", 0.1323, 0.25, 0.0619], ["F", "4c", 0.4779, 0.25, 0.9261], ["F", "8d", 0.1644, 0.5658, 0.8974]], "relaxed_in": "r²SCAN", "starting_structure": "a measured one from the Crystallography Open Database", "before_relaxation": {"space_group": "Pnma", "cell": {"a": 6.616, "b": 7.013, "c": 4.392}, "sites": [["Eu", "4c", 0.135, 0.25, 0.063], ["F", "4c", 0.478, 0.25, 0.924], ["F", "8d", 0.171, 0.565, 0.893]]}}, "measured": ["Measured at an unlisted temperature: a = 6.616 Å, b = 7.013 Å and c = 4.392 Å (Journal of Alloys and Compounds 347, 1, 2002; COD 1532444). The relaxed volume is 1.9% larger. In the measured cell, the relaxed fractional coordinates put every atom within 0.05 Å of its measured place."], "notes_on_the_results": {"notes": ["Relaxed EuF₃: space group Pnma, 16 atoms in the primitive cell, 12.97 Å³ per atom, 6.69 g/cm³", "Neighbours: Eu has 9 F at 2.35 to 2.48 Å. F1 has 3 Eu (1 at 2.38, 1 at 2.39 and 1 at 2.48 Å). F2 has 3 Eu (1 at 2.35, 1 at 2.37 and 1 at 2.39 Å). The shortest Eu–Eu distance is 3.72 Å.", "A moment of about 6 μB marks Eu as trivalent, or nearly so. The real trivalent ion has no moment in its ground state, since its orbital moment, which is left out here, cancels its spin. r²SCAN also puts its one empty majority-spin 4f level at or just above the Fermi level, which closes any real gap or makes it far too narrow.", "Magnetism: undecided, since the lowest states are too close to rank with confidence. The results here are for one of them, which is ferromagnetic, with a net moment of 6.00 μB per formula unit (μ₀M = 1.348 T). The moments within atomic spheres, whose radii are about 0.4 of each atom's shortest bond and so grow with it, are Eu 5.82 μB.", "This is the lowest state found from 11 collinear starts (four more did not converge). On the structure relaxed from parallel spins, rougher runs with fewer k-points give the states these energies in meV per Eu, by the share of Eu–Eu pairs that are opposed: parallel, 0; none at 3.72 Å, half at 3.98 Å, none at 4.32 Å, none at 4.42 Å and half at 4.45 Å, +0.5; all at 3.72 Å, all at 3.98 Å, all at 4.32 Å, none at 4.42 Å and none at 4.45 Å, +0.8; all at 3.72 Å, half at 3.98 Å, all at 4.32 Å, none at 4.42 Å and half at 4.45 Å, +0.9. In the rougher runs, an opposed order at +0.9 meV per Eu has a gap in r²SCAN that is 0.12 eV wider than parallel spins'. The list leaves out further states, from +0.9 up.", "Band gap (r²SCAN): 1.26 eV, indirect, from the zone-boundary point k = (0, 0, 0.5) to Γ. Both edges belong to the majority spin. The least direct gap within one spin is 1.31 eV, at a point near k = (0, 0, 0.44). Here k is in the reciprocal axes of the conventional cell."], "on_the_method": {"caveats": ["A moment of about 6 μB marks Eu as trivalent, or nearly so. The real trivalent ion has no moment in its ground state, since its orbital moment, which is left out here, cancels its spin. r²SCAN also puts its one empty majority-spin 4f level at or just above the Fermi level, which closes any real gap or makes it far too narrow."]}}, "run_times": {"this_calculation": ["ABINIT, r²SCAN single point, 15 runs (spin-polarised): from 5.5 min (16 atoms, 24 k-points, light settings) to 7.9 h (32 atoms, 16 k-points, light settings) on 16 vCPUs, summing to 35 h.", "The learned potential PET-OMat, finite-difference Hessian to precondition DFT's relaxation (16 atoms): 11 s on 4 vCPUs (AMD EPYC).", "ABINIT, r²SCAN relaxation (16 atoms, 24 k-points, spin-polarised, 6 steps): 26 min on 16 vCPUs (Intel Xeon).", "ABINIT, r²SCAN single point, unfinished, 3 runs (32 atoms, spin-polarised, light settings): from 8.0 h to 8.0 h (both of those: 16 k-points) on 16 vCPUs, summing to 24 h.", "ABINIT, r²SCAN single point, with its SCF unconverged, 2 runs (32 atoms, 12 k-points, spin-polarised, light settings): 4.9 h each on 16 vCPUs (Intel Xeon).", "ABINIT, check of an input that wasn't run, unfinished: 1 s on 16 vCPUs (Intel Xeon).", "ABINIT, r²SCAN single point with band energies (16 atoms, 90 k-points, bands at 109 k-points, spin-polarised): 22 min on 16 vCPUs (Intel Xeon).", "Together these used 1114 vCPU-hours."]}}